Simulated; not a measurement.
{"formula": "FeNi8Ge2", "space_group": "Immm", "property": "relaxed structure and formation energy", "method": {"name": "r²SCAN", "program": "dft", "known_error": "On magnetic metals in our tests, it missed measured formation enthalpies by 0.08 eV per atom and volumes by 2% on average. Its competing phases and elements may have used any of our builds. Put on one zero, their energies agreed within 0.13 meV per atom in nine of ten, but about one magnetic run in fifty ended in another state."}, "notes": ["A learned potential took the relaxation's first steps, and DFT finished it. No distortion of lower symmetry was looked for, except any that an order of spins or orbitals brings, so the crystal may be unstable against one.", "The hull is built from a list of measured and predicted phases of these elements, in the same method. Most of those were relaxed by a learned potential and then loosely by DFT, which in a few left the potential's cell as it was.", "In our tests the cohesive energies of 22 transition metals missed by 0.4 eV per atom on average, and a compound carries its elements' errors in proportion.", "The states at the Fermi level are averaged over about 0.1 eV.", "A label such as Ni1 counts that element's sites, in the structure's order.", "The formation energy is relative to ferromagnetic bcc Fe, ferromagnetic fcc Ni and diamond Ge.", "Our list of phases has no other structure of this formula, so none was compared.", "r²SCAN puts the magnetic metals Cr, Fe and Co too low in energy beside many of their compounds, so one that has been made can seem unstable, most of all where that element is among its competing phases. In our tests, the formation energies of CoSb, Co₂P, Zr₂Co, HfCo₂, FeGe, FeSi and Cr₃Si lay about 0.1 to 0.2 eV per atom above measured ones, but those of Pt's alloys with Cr or Fe (CrPt₃, FePt, FePt₃ and Fe₃Pt) lay about as far below.", "r²SCAN can give a metal moments that are too large, or that the real one lacks, and can choose the wrong order."], "structure": {"cell": {"a": 3.655, "b": 6.457, "c": 10.72}, "sites": [["Fe", "2a", 0, 0, 0], ["Ni", "4h", 0, 0.214, 0.5], ["Ni", "4j", 0.5, 0, 0.1503], ["Ni", "8l", 0, 0.2692, 0.161], ["Ge", "4i", 0, 0, 0.3172]], "relaxed_in": "r²SCAN", "before_relaxation": {"source": "a calculated one from the Alexandria database", "space_group": "Immm", "cell": {"a": 3.695, "b": 6.485, "c": 10.877}, "sites": [["Fe", "2a", 0, 0, 0], ["Ni", "4h", 0, 0.214, 0.5], ["Ni", "4j", 0.5, 0, 0.1502], ["Ni", "8l", 0, 0.2693, 0.1609], ["Ge", "4i", 0, 0, 0.3173]]}}, "values": {"formation_energy_eV_per_atom": -0.139, "energy_above_hull_meV_per_atom": 72, "cohesive_energy_eV_per_atom": 4.65, "band_gap_eV": 0.0, "states_at_fermi_level_per_eV_per_atom": 0.69, "unenhanced_sommerfeld_coefficient_mJ_per_K2_per_mol_of_atoms": 1.63, "density_g_per_cm3": 8.8, "volume_Å3_per_atom": 11.5, "magnetic_order": "antiferromagnetic", "kind_of_order_is_decided_in_this_method": true, "net_moment_μB_per_formula_unit": 0.0, "dimensions_of_bonding": 3, "is_polar": false, "nearest_neighbours_Å": {"Ni–Ge": 2.37, "Fe–Ni": 2.44}, "neighbours": {"Fe": "12 Ni (4 at 2.44, 4 at 2.45 and 4 at 2.60 Å) [cuboctahedron]", "Ni1": "2 Ge at 2.40 Å, 7 Ni (2 at 2.45, 4 at 2.52 and 1 at 2.76 Å) and 2 Fe at 2.60 Å", "Ni2": "2 Fe at 2.44 Å, 8 Ni (2 at 2.45, 2 at 2.51 and 4 at 2.52 Å) and 2 Ge at 2.56 Å [cuboctahedron]", "Ni3": "3 Ge (2 at 2.37 and 1 at 2.41 Å), 1 Fe at 2.45 Å and 8 Ni (7 at 2.51 to 2.65 and 1 at 2.98 Å)", "Ge": "10 Ni at 2.37 to 2.56 Å"}, "shortest_distances_of_other_pairs_Å": {"Fe–Ge": 3.4, "Fe–Fe": 3.65, "Ge–Ge": 3.65}, "lowest_mixture_of_other_formulas": [{"formula": "Ni3Ge", "space_group": "Pm-3m", "share_of_atoms": 0.727, "formation_energy_eV_per_atom": -0.244, "structure_is_from": "the Materials Project"}, {"formula": "FeNi3", "space_group": "Pm-3m", "share_of_atoms": 0.182, "formation_energy_eV_per_atom": -0.13, "structure_is_from": "the Materials Project"}, {"formula": "FeNi", "space_group": "P4/mmm", "share_of_atoms": 0.091, "formation_energy_eV_per_atom": -0.105, "structure_is_from": "the Materials Project"}], "energy_above_that_mixture_meV_per_atom": 72}, "run_times": {"relaxation_and_ground_state": ["The learned potential PET-OMat, first guess at the structure, which DFT may not use (11 atoms): 8 s on 4 vCPUs (Intel Xeon).", "r²SCAN single point, 2 runs (11 atoms): 19 s (432 k-points, light settings) and 32 s (80 k-points, spin-polarised) on 4 vCPUs (Intel Xeon).", "r²SCAN single point, 14 runs (spin-polarised): from 6 s (11 atoms, 480 k-points, light settings) to 1.8 min (44 atoms, 120 k-points, light settings) on 16 vCPUs, summing to 5.5 min.", "r²SCAN relaxation, 2 runs (spin-polarised): 14 s (11 atoms, 300 k-points, 6 steps) and 16 s (22 atoms, 150 k-points, 5 steps) on 16 vCPUs (AMD EPYC).", "r²SCAN single point with band energies (22 atoms, 360 k-points, bands at 179 k-points, spin-polarised): 46 s on 16 vCPUs (AMD EPYC).", "Together these used 1.9 vCPU-hours."]}}